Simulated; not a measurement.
{"series": "Responses to fields and strains: Al0.67Sc0.33N with n Y on cation sites, in a cell of 48 formula units, as a film at -1% strain", "what_changes": "the number n", "about": "These values are gathered from the members' own records, and the series may have further members that aren't given here. A pair of members is compared in the methods that have both. The methods disagree on it if two put it in opposite orders, each by more than any stated margin, and it's otherwise too close to tell if one is within that margin. Signs are counted likewise. A percentage is null where the mean size is within the margin. Agreement between methods doesn't show that they're right.", "quantities": [{"quantity": "the wurtzite phase's static permittivity along c", "methods_and_checks": ["DFT, for one domain at 0 K, from structures that the learned potential PET-MAD proposed. Each functional has its own relaxations. Against measurements, the static permittivity of stress-free cells in r²SCAN+rVV10 had errors of −35 to +15% (9 values) in AlN and its alloys."], "members": [{"member": "n = 0 (Al32Sc16N48)", "r²SCAN+rVV10": 12.2, "r²SCAN": 12.2, "PBEsol": 13.06, "LDA": 12.89}, {"member": "n = 4 (Al28Sc16Y4N48)", "r²SCAN+rVV10": 13.26, "r²SCAN": 13.27, "PBEsol": 14.24, "LDA": 14.05}, {"member": "n = 8 (Al24Sc16Y8N48)", "r²SCAN+rVV10": 14.76, "r²SCAN": 14.7, "PBEsol": 15.95, "LDA": 15.84}], "agreement": {"margin": 0.05, "all methods": {"on_each_member's_sign": {"agree": 3, "disagree": 0}, "on_each_pair's_order": {"agree": 3, "disagree": 0}}, "r²SCAN against r²SCAN+rVV10": {"on_each_member's_sign": {"agree": 3, "disagree": 0}, "on_each_pair's_order": {"agree": 3, "disagree": 0}, "mean_difference": -0.0167, "mean_absolute_difference_as_percent_of_the_mean_size": 0.2, "mean_absolute_difference_in_changes_between_members_as_percent_of_their_mean_size": 2.7}, "PBEsol against r²SCAN+rVV10": {"on_each_member's_sign": {"agree": 3, "disagree": 0}, "on_each_pair's_order": {"agree": 3, "disagree": 0}, "mean_difference": 1.01, "mean_absolute_difference_as_percent_of_the_mean_size": 7.5, "mean_absolute_difference_in_changes_between_members_as_percent_of_their_mean_size": 12.9}, "LDA against r²SCAN+rVV10": {"on_each_member's_sign": {"agree": 3, "disagree": 0}, "on_each_pair's_order": {"agree": 3, "disagree": 0}, "mean_difference": 0.853, "mean_absolute_difference_as_percent_of_the_mean_size": 6.4, "mean_absolute_difference_in_changes_between_members_as_percent_of_their_mean_size": 15.2}}}, {"quantity": "the wurtzite phase's e33, in C/m²", "methods_and_checks": ["DFT, for one domain at 0 K, from structures that the learned potential PET-MAD proposed. Each functional has its own relaxations. Against measurements, the constants e of stress-free cells in r²SCAN+rVV10 had errors of −13 to +24% (14 values) in AlN and its alloys."], "members": [{"member": "n = 0 (Al32Sc16N48)", "r²SCAN+rVV10": 2.16, "r²SCAN": 2.06, "PBEsol": 2.28, "LDA": 2.43}, {"member": "n = 4 (Al28Sc16Y4N48)", "r²SCAN+rVV10": 2.28, "r²SCAN": 2.2, "PBEsol": 2.44, "LDA": 2.58}, {"member": "n = 8 (Al24Sc16Y8N48)", "r²SCAN+rVV10": 2.62, "r²SCAN": 2.51, "PBEsol": 2.84, "LDA": 3.01}], "agreement": {"margin": 0.015, "all methods": {"on_each_member's_sign": {"agree": 3, "disagree": 0}, "on_each_pair's_order": {"agree": 3, "disagree": 0}}, "r²SCAN against r²SCAN+rVV10": {"on_each_member's_sign": {"agree": 3, "disagree": 0}, "on_each_pair's_order": {"agree": 3, "disagree": 0}, "mean_difference": -0.0967, "mean_absolute_difference_as_percent_of_the_mean_size": 4.1, "mean_absolute_difference_in_changes_between_members_as_percent_of_their_mean_size": 6.5}, "PBEsol against r²SCAN+rVV10": {"on_each_member's_sign": {"agree": 3, "disagree": 0}, "on_each_pair's_order": {"agree": 3, "disagree": 0}, "mean_difference": 0.167, "mean_absolute_difference_as_percent_of_the_mean_size": 7.1, "mean_absolute_difference_in_changes_between_members_as_percent_of_their_mean_size": 21.7}, "LDA against r²SCAN+rVV10": {"on_each_member's_sign": {"agree": 3, "disagree": 0}, "on_each_pair's_order": {"agree": 3, "disagree": 0}, "mean_difference": 0.32, "mean_absolute_difference_as_percent_of_the_mean_size": 13.6, "mean_absolute_difference_in_changes_between_members_as_percent_of_their_mean_size": 26.1}}}, {"quantity": "the wurtzite phase's d33 with its plane clamped, in pm/V", "methods_and_checks": ["DFT, for one domain at 0 K, from structures that the learned potential PET-MAD proposed. Each functional has its own relaxations. Against measurements, the constants d of stress-free cells in r²SCAN+rVV10 had errors of −22 to +28% (9 values) in AlN and its alloys."], "members": [{"member": "n = 0 (Al32Sc16N48)", "r²SCAN+rVV10": 9.13, "r²SCAN": 8.6, "PBEsol": 10.71, "LDA": 11.32}, {"member": "n = 4 (Al28Sc16Y4N48)", "r²SCAN+rVV10": 10.55, "r²SCAN": 10.09, "PBEsol": 12.63, "LDA": 12.96}, {"member": "n = 8 (Al24Sc16Y8N48)", "r²SCAN+rVV10": 14.39, "r²SCAN": 13.59, "PBEsol": 17.67, "LDA": 18.29}], "agreement": {"margin": 0.05, "all methods": {"on_each_member's_sign": {"agree": 3, "disagree": 0}, "on_each_pair's_order": {"agree": 3, "disagree": 0}}, "r²SCAN against r²SCAN+rVV10": {"on_each_member's_sign": {"agree": 3, "disagree": 0}, "on_each_pair's_order": {"agree": 3, "disagree": 0}, "mean_difference": -0.597, "mean_absolute_difference_as_percent_of_the_mean_size": 5.3, "mean_absolute_difference_in_changes_between_members_as_percent_of_their_mean_size": 6.5}, "PBEsol against r²SCAN+rVV10": {"on_each_member's_sign": {"agree": 3, "disagree": 0}, "on_each_pair's_order": {"agree": 3, "disagree": 0}, "mean_difference": 2.31, "mean_absolute_difference_as_percent_of_the_mean_size": 20.4, "mean_absolute_difference_in_changes_between_members_as_percent_of_their_mean_size": 32.3}, "LDA against r²SCAN+rVV10": {"on_each_member's_sign": {"agree": 3, "disagree": 0}, "on_each_pair's_order": {"agree": 3, "disagree": 0}, "mean_difference": 2.83, "mean_absolute_difference_as_percent_of_the_mean_size": 24.9, "mean_absolute_difference_in_changes_between_members_as_percent_of_their_mean_size": 32.5}}}, {"quantity": "the wurtzite phase's thickness coupling kt², in %", "methods_and_checks": ["DFT, for one domain at 0 K, from structures that the learned potential PET-MAD proposed. Each functional has its own relaxations. Against measurements, the coupling of stress-free cells in r²SCAN+rVV10 had errors of −4 to +94% (7 values) in AlN and its alloys."], "members": [{"member": "n = 0 (Al32Sc16N48)", "r²SCAN+rVV10": 15.4, "r²SCAN": 14.1, "PBEsol": 17.4, "LDA": 19.5}, {"member": "n = 4 (Al28Sc16Y4N48)", "r²SCAN+rVV10": 17.0, "r²SCAN": 15.9, "PBEsol": 19.6, "LDA": 21.2}, {"member": "n = 8 (Al24Sc16Y8N48)", "r²SCAN+rVV10": 22.4, "r²SCAN": 20.8, "PBEsol": 26.2, "LDA": 28.2}], "agreement": {"margin": 0.15, "all methods": {"on_each_member's_sign": {"agree": 3, "disagree": 0}, "on_each_pair's_order": {"agree": 3, "disagree": 0}}, "r²SCAN against r²SCAN+rVV10": {"on_each_member's_sign": {"agree": 3, "disagree": 0}, "on_each_pair's_order": {"agree": 3, "disagree": 0}, "mean_difference": -1.33, "mean_absolute_difference_as_percent_of_the_mean_size": 7.3, "mean_absolute_difference_in_changes_between_members_as_percent_of_their_mean_size": 7.1}, "PBEsol against r²SCAN+rVV10": {"on_each_member's_sign": {"agree": 3, "disagree": 0}, "on_each_pair's_order": {"agree": 3, "disagree": 0}, "mean_difference": 2.8, "mean_absolute_difference_as_percent_of_the_mean_size": 15.3, "mean_absolute_difference_in_changes_between_members_as_percent_of_their_mean_size": 25.7}, "LDA against r²SCAN+rVV10": {"on_each_member's_sign": {"agree": 3, "disagree": 0}, "on_each_pair's_order": {"agree": 3, "disagree": 0}, "mean_difference": 4.7, "mean_absolute_difference_as_percent_of_the_mean_size": 25.7, "mean_absolute_difference_in_changes_between_members_as_percent_of_their_mean_size": 24.3}}}, {"quantity": "the wurtzite phase's C33, in GPa", "methods_and_checks": ["DFT, for one domain at 0 K, from structures that the learned potential PET-MAD proposed. Each functional has its own relaxations. Against measurements, the stiffness of stress-free cells in r²SCAN+rVV10 had errors of −16 to +14% (19 values) in AlN and its alloys."], "members": [{"member": "n = 0 (Al32Sc16N48)", "r²SCAN+rVV10": 236.0, "r²SCAN": 240.0, "PBEsol": 213.0, "LDA": 215.0}, {"member": "n = 4 (Al28Sc16Y4N48)", "r²SCAN+rVV10": 216.0, "r²SCAN": 218.0, "PBEsol": 193.0, "LDA": 199.0}, {"member": "n = 8 (Al24Sc16Y8N48)", "r²SCAN+rVV10": 182.0, "r²SCAN": 185.0, "PBEsol": 161.0, "LDA": 165.0}], "agreement": {"margin": 1.5, "all methods": {"on_each_member's_sign": {"agree": 3, "disagree": 0}, "on_each_pair's_order": {"agree": 3, "disagree": 0}}, "r²SCAN against r²SCAN+rVV10": {"on_each_member's_sign": {"agree": 3, "disagree": 0}, "on_each_pair's_order": {"agree": 3, "disagree": 0}, "mean_difference": 3.0, "mean_absolute_difference_as_percent_of_the_mean_size": 1.4, "mean_absolute_difference_in_changes_between_members_as_percent_of_their_mean_size": 3.7}, "PBEsol against r²SCAN+rVV10": {"on_each_member's_sign": {"agree": 3, "disagree": 0}, "on_each_pair's_order": {"agree": 3, "disagree": 0}, "mean_difference": -22.3, "mean_absolute_difference_as_percent_of_the_mean_size": 10.6, "mean_absolute_difference_in_changes_between_members_as_percent_of_their_mean_size": 3.7}, "LDA against r²SCAN+rVV10": {"on_each_member's_sign": {"agree": 3, "disagree": 0}, "on_each_pair's_order": {"agree": 3, "disagree": 0}, "mean_difference": -18.3, "mean_absolute_difference_as_percent_of_the_mean_size": 8.7, "mean_absolute_difference_in_changes_between_members_as_percent_of_their_mean_size": 7.4}}}]}